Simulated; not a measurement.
{"formula": "AgMg2InSe4", "space_group": "I-42m", "property": "shifts of the vibrations at Γ with pressure", "method": {"name": "harmonic modes at Γ, from force constants by displacements in r²SCAN+rVV10, in cells with 2% less and more volume, with the shape and atoms relaxed", "program": "The DFT code, with our own scripts for the modes and their slopes", "known_error": "In our tests on 14 insulators without moments, half of 62 measured slopes, all under 10 cm⁻¹ per GPa, were met within 0.4, and nine in ten within 1.1."}, "notes": ["A Grüneisen parameter is −d ln ν/d ln V, and a slope is that times the frequency over the bulk modulus, both at zero pressure and 0 K.", "Under 50 cm⁻¹ neither a Grüneisen parameter nor a slope counts as a value, since a small error in the forces can change them much.", "In our tests, two codes' Grüneisen parameters differed by up to 0.15 for lines above 170 cm⁻¹, and mostly by up to 0.4 for those from 90 to 150, and none under 90 was compared. For a line near 90 cm⁻¹ that pressure softens fast, they were −5.9 and −4.4.", "Polar modes are taken at their transverse frequencies.", "The remaining notes are on the crystal's structure and ground state.", "r²SCAN+rVV10 puts Cu's and Ag's filled d levels too high, so such a compound's gap is typically 0.6 to 1.1 eV too narrow, and can close."], "values": {"highest_mode_slope_cm-1_per_GPa": 9.6, "highest_mode_gruneisen_parameter": 1.75, "least_gruneisen_parameter_of_modes_from_50_cm-1": -1.1, "modes": [{"frequency_cm-1": 44, "symmetry": "E", "allowed_in": "Raman and infrared", "gruneisen_parameter": null, "slope_cm-1_per_GPa": null, "kinetic_energy_and_motion": "Se 45%, Ag 44%"}, {"frequency_cm-1": 50, "symmetry": "B2", "allowed_in": "Raman and infrared", "gruneisen_parameter": null, "slope_cm-1_per_GPa": null, "kinetic_energy_and_motion": "Ag 53%, In 26%, Se 20%"}, {"frequency_cm-1": 81, "symmetry": "E", "allowed_in": "Raman and infrared", "gruneisen_parameter": -1.0, "slope_cm-1_per_GPa": -1.6, "kinetic_energy_and_motion": "Se 46%, In 39%"}, {"frequency_cm-1": 95, "symmetry": "B1", "allowed_in": "Raman", "gruneisen_parameter": -1.1, "slope_cm-1_per_GPa": -2.1, "kinetic_energy_and_motion": "Se 69%, Mg 31%"}, {"frequency_cm-1": 141, "symmetry": "B2", "allowed_in": "Raman and infrared", "gruneisen_parameter": 1.7, "slope_cm-1_per_GPa": 4.7, "kinetic_energy_and_motion": "Se 54%, Ag 28%, In 17%"}, {"frequency_cm-1": 142, "symmetry": "E", "allowed_in": "Raman and infrared", "gruneisen_parameter": 2.0, "slope_cm-1_per_GPa": 5.5, "kinetic_energy_and_motion": "Se 63%, Ag 32%"}, {"frequency_cm-1": 154, "symmetry": "A1", "allowed_in": "Raman", "gruneisen_parameter": 1.6, "slope_cm-1_per_GPa": 4.6, "kinetic_energy_and_motion": "Se 100%"}, {"frequency_cm-1": 163, "symmetry": "A2", "allowed_in": "neither Raman nor infrared", "gruneisen_parameter": 1.3, "slope_cm-1_per_GPa": 4.2, "kinetic_energy_and_motion": "Se 100%"}, {"frequency_cm-1": 187, "symmetry": "A1", "allowed_in": "Raman", "gruneisen_parameter": 1.07, "slope_cm-1_per_GPa": 3.9, "kinetic_energy_and_motion": "Se 100%; stretches In–Se"}, {"frequency_cm-1": 206, "symmetry": "E", "allowed_in": "Raman and infrared", "gruneisen_parameter": 1.23, "slope_cm-1_per_GPa": 4.9, "kinetic_energy_and_motion": "Se 58%, In 41%; stretches In–Se"}, {"frequency_cm-1": 215, "symmetry": "B2", "allowed_in": "Raman and infrared", "gruneisen_parameter": 1.29, "slope_cm-1_per_GPa": 5.3, "kinetic_energy_and_motion": "Se 62%, In 37%; stretches In–Se"}, {"frequency_cm-1": 265, "symmetry": "B1", "allowed_in": "Raman", "gruneisen_parameter": 1.94, "slope_cm-1_per_GPa": 9.9, "kinetic_energy_and_motion": "Mg 69%, Se 31%; stretches Mg–Se"}, {"frequency_cm-1": 281, "symmetry": "E", "allowed_in": "Raman and infrared", "gruneisen_parameter": 1.81, "slope_cm-1_per_GPa": 9.8, "kinetic_energy_and_motion": "Mg 80%, Se 20%; stretches Mg–Se"}, {"frequency_cm-1": 282, "symmetry": "B2", "allowed_in": "Raman and infrared", "gruneisen_parameter": 1.18, "slope_cm-1_per_GPa": 6.4, "kinetic_energy_and_motion": "Mg 90%; stretches Mg–Se"}, {"frequency_cm-1": 285, "symmetry": "E", "allowed_in": "Raman and infrared", "gruneisen_parameter": 1.75, "slope_cm-1_per_GPa": 9.6, "kinetic_energy_and_motion": "Mg 85%, Se 15%; stretches Mg–Se"}], "bulk_modulus_GPa": 52, "percent_change_of_axes_for_1_percent_of_volume": {"a": 0.29, "c": 0.41}}, "structure": {"cell": {"a": 6.051, "c": 11.708}, "sites": [["Ag", "2a", 0, 0, 0], ["Mg", "4d", 0, 0.5, 0.25], ["In", "2b", 0, 0, 0.5], ["Se", "8i", 0.2457, 0.2457, 0.371]], "relaxed_in": "r²SCAN+rVV10", "starting_structure": "a calculated one from the Alexandria database"}, "ground_state": {"method": "r²SCAN+rVV10", "program": "dft", "energy_above_hull_meV_per_atom": 17, "magnetic_order": "none"}, "notes_on_the_results": {"notes": ["A separate calculation of its harmonic spectrum, by frozen waves, found no imaginary mode at its own wavevectors."]}, "run_times": {"this_property": ["r²SCAN+rVV10 relaxation in a fixed cell, 7 runs (8 atoms, 200 k-points): from 6 s (1 step) to 13 s (3 steps) on 16 vCPUs (AMD EPYC), summing to 64 s.", "r²SCAN+rVV10 finite-difference Γ-point phonons with their ground state, 3 runs (8 atoms, 75 k-points): 38 to 54 s each on 16 vCPUs (AMD EPYC), summing to 2.2 min.", "Together these used 52 vCPU-minutes."]}}